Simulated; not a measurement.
{"formula": "Fe2Ni3Al", "space_group": "Cmmm", "property": "plasma frequency and Fermi velocity", "method": {"name": "r²SCAN", "program": "The DFT code and BoltzTraP2 26.3.1", "known_error": "In our tests on 28 metals, its plasma frequencies missed the measured ones by 13% in the median and were mostly too high, most of all in the magnets Fe and FeSn, at 1.7 and 2.6 times the measured."}, "notes": ["BoltzTraP2 interpolated the bands from 4570 irreducible k-points. The sums over the Fermi surface are at 300 K, without spin–orbit coupling. The plasma frequency is Drude's, unscreened. All electrons are taken to have one mean free path λ, which isn't calculated. Correlations that make electrons heavier are left out.", "These are the figures of the magnetic order that is given, and can change much with that order.", "The remaining notes are on the crystal's structure and ground state.", "r²SCAN puts the magnetic metals Cr, Fe and Co too low in energy beside many of their compounds, so one that has been made can seem unstable, most of all where that element is among its competing phases.", "r²SCAN can give a metal moments that are too large, or that the real one lacks, and can choose the wrong order."], "values": {"plasma_frequency_eV": 5.25, "rms_fermi_velocity_1e5_m_per_s": 4.8, "resistivity_times_mean_free_path_1e-16_ohm_m2": 10.7, "lowest_plasma_frequency_eV": 5.1, "highest_plasma_frequency_eV": 5.35, "resistivity_times_mean_free_path_along_best_axis_1e-16_ohm_m2": 9.84, "resistivity_times_mean_free_path_along_worst_axis_1e-16_ohm_m2": 11.8, "spin_polarisation_of_current_percent": 65}, "structure": {"cell": {"a": 3.669, "b": 11.027, "c": 6.796}, "sites": [["Fe", "2a", 0, 0, 0], ["Fe", "2d", 0, 0, 0.5], ["Fe", "4i", 0, 0.3335, 0], ["Ni", "4l", 0, 0.5, 0.2516], ["Ni", "8n", 0, 0.1657, 0.2551], ["Al", "4j", 0, 0.3364, 0.5]], "relaxed_in": "r²SCAN", "starting_structure": "a calculated one from the Alexandria database"}, "ground_state": {"method": "r²SCAN", "program": "dft", "energy_above_hull_meV_per_atom": 51, "magnetic_order": "ferromagnetic"}, "notes_on_the_results": {"notes": ["The plasma frequency is 5.35 eV along c, 5.28 along a and 5.10 along b, with a root mean square of 5.25.", "The resistivity times λ is 9.84 × 10⁻¹⁶ Ω m² along a, 10.7 along b and 11.8 along c, with a harmonic mean of 10.7.", "The mean plasma frequency is 4.77 eV for the majority spin and 2.19 eV for the minority spin, which add in squares. In these sums the two spins have 0.16 and 0.36 states per eV and atom, with root-mean-square velocities of 7.90 and 2.40 × 10⁵ m/s. With one relaxation time, the current's spin polarisation is 65%, in favour of the majority spin."]}, "run_times": {"this_property": ["r²SCAN single point with band energies, 26 runs (12 atoms, 750 k-points, spin-polarised): from 20 s (bands at 338 k-points) to 43 s (bands at 320 k-points) on 16 vCPUs, summing to 14 min.", "BoltzTraP2, band interpolation and Boltzmann transport, 4 runs (12 atoms): from 20 s (17 bands, 258 irreducible k-points) to 46 s (17 bands, 1,687 irreducible k-points) on 4 vCPUs (AMD EPYC), summing to 2.0 min.", "BoltzTraP2, band interpolation and Boltzmann transport (12 atoms, 17 bands, 4,570 irreducible k-points): 77 s on 32 vCPUs (AMD EPYC).", "Together these used 4.4 vCPU-hours."]}}